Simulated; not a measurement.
{"formula": "Ba2Au6ZnSn", "space_group": "C2/m", "property": "Mössbauer parameters", "of": {"nucleus": "119Sn"}, "method": {"name": "r²SCAN", "program": "dft", "known_error": "In our tests its isomer shifts missed 27 measured ones by 0.12 mm/s on average, and its splittings were typically a quarter off, and too large for tin(II)."}, "notes": ["The parameters are for atoms at rest. Velocities are for the γ ray of 23.87 keV. The splitting has the sign of eQVzz, for the excited level's tabulated quadrupole moment Q of −132 mb (Stone, IAEA, INDC(NDS)-0833, 2021).", "The isomer shift is against CaSnO₃ or SnO₂, from the density at the nucleus by a straight line that is fitted to the measured shifts of 27 sites. How well it ranks similar crystals hasn't been tested.", "Spin–orbit coupling is left out, which can move the gradients at and beside Au and Sn. In our tests it moved some heavy elements' by next to nothing, and Bi's in Bi₂Se₃ by over half."], "structure": {"cell": {"a": 12.604, "b": 6.298, "c": 8.466, "beta": 129.57}, "sites": [["Ba", "4i", 0.2508, 0, 0.6984], ["Au", "4i", 0.2453, 0, 0.119], ["Au", "8j", 0.0275, 0.2388, 0.7819], ["Zn", "2a", 0, 0, 0], ["Sn", "2d", 0, 0.5, 0.5]], "relaxed_in": "r²SCAN", "starting_structure": "a calculated one from the Alexandria database"}, "values": {"sites": {"Sn": {"isomer_shift_mm_per_s": 1.71, "quadrupole_splitting_mm_per_s": 0.61, "Vzz_1e21_V_per_m2": -6.68, "asymmetry": 0.78, "Vzz_axis": "along b"}}}, "ground_state": {"method": "r²SCAN", "program": "dft", "energy_above_hull_meV_per_atom": 74, "magnetic_order": "none"}, "notes_on_the_results": {"notes": ["By Löwdin's projections, Sn's valence shell holds 1.52 s and 3.14 p electrons, of which the p orbital along the axis of Vzz holds 1.11 electrons, and the two across it 1.02 each on average. These counts move charge from anions to cations, so they compare only between sites with like neighbours, and to about 0.03 electron. In our tests an imbalance of under 0.2 electron followed the gradient poorly. In a few test crystals an s electron was worth about +3.6 mm/s of shift, and a p electron −0.4."]}, "run_times": {"this_property": ["r²SCAN single point with electric field gradients, 2 runs (10 atoms): 19 s (768 k-points) and 28 s (1,568 k-points) on 16 vCPUs (AMD EPYC).", "r²SCAN single point (10 atoms, 360 k-points): 27 s on 16 vCPUs (AMD EPYC).", "Together these used 20 vCPU-minutes."]}}